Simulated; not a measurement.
{"material": "amorphous Ti₈₄Pb₈W₈ oxide", "nominal_atomic_percent": {"O": 66.67, "Pb": 2.67, "Ti": 28.0, "W": 2.67}, "how_its_cells_were_made": "The learned potential PET-MAD-S 1.6 cooled 6 melts of about 100 atoms (starting temperature 2800 to 3400 K) at 63 to 75 K/ps, with its pressure corrected to DFT's, to 45% of their starting temperature, and then to 300 K in a few ps. VASP, in r²SCAN+rVV10 without spin, then relaxed each glass's atoms and volume at 0 K. Springs kept the hot anions from pairing. So fast a quench leaves more disorder than a real glass has, and the composition may really crystallise or unmix.", "cell": "Number 1 of 6. One cell's values scatter about the glass's.", "atoms_in_the_cell": {"O": 68, "Pb": 3, "Ti": 28, "W": 3}, "structure": {"method": "A learned potential's quench, last relaxed in r²SCAN+rVV10 by our DFT code.", "cubic_cell_side_angstrom": 10.842, "positions_angstrom": {"O": [[4.78, 4.0, 2.38], [4.45, 8.91, 0.16], [2.2, 4.65, 2.62], [7.66, 6.28, 6.31], [5.86, 5.16, 7.62], [7.84, 3.48, 6.53], [10.02, 10.4, 5.17], [5.94, 6.94, 4.42], [0.0, 7.61, 5.59], [10.06, 8.31, 8.06], [7.74, 0.54, 0.33], [6.48, 6.23, 1.86], [0.32, 7.44, 10.21], [9.26, 0.9, 8.62], [8.89, 7.7, 3.5], [0.59, 1.22, 2.6], [2.09, 8.0, 1.31], [3.42, 3.05, 6.67], [6.2, 6.74, 10.37], [1.65, 5.26, 10.55], [3.75, 6.68, 9.28], [2.91, 2.41, 3.67], [8.75, 7.2, 0.71], [4.47, 8.19, 2.57], [3.93, 0.64, 9.61], [7.5, 0.87, 5.71], [2.35, 10.78, 0.95], [4.07, 10.75, 2.83], [0.08, 2.57, 6.89], [0.89, 0.42, 9.9], [8.23, 8.7, 5.95], [1.83, 2.93, 0.75], [5.51, 2.3, 8.34], [7.31, 4.5, 9.55], [8.31, 6.72, 8.72], [1.36, 5.0, 5.88], [8.64, 2.44, 3.84], [5.84, 7.9, 7.14], [8.19, 4.41, 1.46], [2.23, 2.2, 8.8], [7.18, 4.35, 3.92], [10.65, 2.87, 9.71], [3.52, 6.11, 1.13], [6.92, 9.08, 1.34], [0.15, 3.3, 4.28], [9.8, 9.6, 10.36], [3.68, 6.43, 6.6], [6.63, 9.95, 3.82], [10.53, 3.75, 1.84], [4.49, 4.23, 10.33], [4.04, 2.08, 0.98], [9.52, 5.23, 4.62], [2.14, 8.52, 6.66], [9.8, 5.32, 10.17], [0.64, 10.53, 7.58], [0.29, 6.44, 2.34], [10.81, 9.29, 2.16], [2.16, 8.77, 9.52], [1.1, 6.44, 7.92], [7.3, 9.5, 8.72], [3.94, 0.33, 6.9], [9.78, 5.16, 7.43], [8.85, 10.76, 3.07], [5.35, 2.28, 4.64], [1.48, 10.02, 4.49], [2.37, 7.0, 4.32], [6.33, 1.43, 2.33], [4.71, 4.92, 4.92]], "Pb": [[6.3, 2.51, 10.65], [4.61, 9.3, 4.59], [4.24, 9.23, 8.62]], "Ti": [[0.24, 4.08, 0.07], [2.34, 7.0, 10.46], [0.61, 9.52, 6.0], [2.47, 1.3, 10.63], [7.88, 5.7, 0.23], [5.83, 5.31, 3.3], [2.12, 6.48, 2.55], [4.54, 1.65, 2.69], [3.89, 3.31, 4.98], [0.13, 1.55, 8.45], [5.66, 6.36, 6.08], [9.14, 7.0, 5.11], [7.25, 2.57, 5.05], [3.35, 9.4, 1.5], [5.7, 7.81, 1.18], [7.6, 8.13, 7.61], [0.01, 10.59, 3.39], [8.12, 10.27, 4.86], [1.15, 2.91, 2.85], [9.08, 4.03, 3.14], [7.81, 4.86, 7.74], [0.51, 9.53, 9.29], [9.94, 7.73, 1.96], [10.65, 4.07, 5.97], [8.46, 10.55, 9.73], [5.2, 5.58, 9.35], [7.31, 10.73, 2.09], [3.42, 4.17, 1.08]], "W": [[10.32, 6.62, 8.79], [2.02, 6.76, 6.15], [3.88, 1.72, 7.97]]}}, "density": {"method": "The volume that VASP's r²SCAN+rVV10 gave after the learned potential's quench.", "known_error": "It was 4% from the measured density (root mean square) in 45 oxide glasses and dense films.", "g_per_cm3": 4.69}, "thermal_conductivity": {"method": "Calculated by the harmonic theory of Allen and Feldman, in r²SCAN+rVV10 without spin, by our plane-wave PAW DFT code. That relaxed the cell's atoms again at its volume, to 0.003 eV/Å, and found its force constants by perturbation theory, at 500 eV and Γ. They were interpolated to 4×4×4 wavevectors, with the long-ranged forces of the Born charges. A mode's diffusivity sums its couplings to the others by the heat flux, and we gave that sum's delta function a Gaussian's standard deviation of 1.1 meV, which is four spacings of the lower half of the modes. The modes have Bose–Einstein statistics, and the structure is frozen at every temperature. Anharmonicity, the long free paths of sound waves, any electrons' heat and a film's interfaces are left out.", "known_error": "It usually reads low, and it failed its check on films. For about 55 bulk oxide glasses at room temperature, it gave a median 0.8 of the measured value, and 0.65 to 1.1 for eight in ten. About a quarter of those were measured as diffusivities, which we multiplied by our own heat capacities. For 19 oxide and nitride films the median was 0.8 too, but that range was 0.5 to 1.6, and it predicted the changes between one laboratory's films no better than assuming none. In–Zn and In–Ga–Zn oxides read 0.45 to 0.75, and no oxide of Hf or Zr could be checked. Other temperatures are nearly unchecked, and the cold values can be much lower still, as Si₃N₄'s was at 100 K.", "at_300_k_w_per_m_k": 0.897, "along_x_y_and_z_at_300_k_w_per_m_k": [0.847, 0.903, 0.942], "by_temperature_w_per_m_k": {"100 K": 0.423, "150 K": 0.601, "200 K": 0.731, "250 K": 0.827, "300 K": 0.897, "400 K": 0.988, "500 K": 1.04, "600 K": 1.07}}, "dielectric_response": {"method": "Perturbation theory in r²SCAN+rVV10 by our DFT code, on a shifted 2×2×2 mesh, with the ions' part from the harmonic modes at Γ. One soft mode can dominate that part in a cell.", "known_error": "These weren't themselves checked against measurements. In 356 oxide cells both constants were a median 2% above those of a method in VASP, whose static constant erred by about 25% against measured oxides. That one was 1.6 to 1.8 times too high for five of nine films with much La or Zr, and only 0.4 to 0.6 of the four highest measured constants, those of Nb₂O₅, SrTa₂O₆, LaLuO₃ and a bismuth borate.", "electronic_dielectric_constant": 5.19, "static_dielectric_constant": 25.6, "mean_born_charges_e": {"O": -2.57, "Pb": 3.47, "Ti": 5.18, "W": 6.36}}, "run_times": ["r²SCAN+rVV10 relaxation, perturbation theory with a field and Allen–Feldman sums in our DFT code (102 atoms): 550 s on 16 vCPUs (AMD EPYC)."]}